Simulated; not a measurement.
{"material": "amorphous In₅₀Mg₃₀W₂₀ oxide", "nominal_atomic_percent": {"In": 18.87, "Mg": 11.32, "O": 62.26, "W": 7.55}, "how_its_cells_were_made": "The learned potential PET-MAD-S 1.6 cooled 6 melts of about 100 atoms (starting temperature 2900 to 4400 K) at 64 to 96 K/ps, with its pressure corrected to DFT's, to 45% of their starting temperature, and then to 300 K in a few ps. VASP, in r²SCAN+rVV10 without spin, then relaxed each glass's atoms and volume at 0 K. Springs kept the hot anions from pairing. So fast a quench leaves more disorder than a real glass has, and the composition may really crystallise or unmix.", "cell": "Number 5 of 5. One cell's values scatter about the glass's.", "atoms_in_the_cell": {"In": 20, "Mg": 12, "O": 63, "W": 7}, "structure": {"method": "A learned potential's quench, last relaxed in r²SCAN+rVV10 by our DFT code.", "cubic_cell_side_angstrom": 10.866, "positions_angstrom": {"In": [[6.23, 0.35, 3.04], [9.82, 3.56, 10.22], [7.75, 0.36, 0.09], [8.47, 5.46, 7.55], [3.19, 0.53, 2.4], [2.74, 6.41, 5.55], [9.78, 8.23, 9.95], [4.49, 8.83, 7.39], [9.77, 7.97, 6.08], [10.06, 5.14, 4.65], [1.76, 9.48, 5.07], [1.5, 3.6, 1.56], [1.59, 9.7, 8.05], [8.91, 2.68, 2.23], [5.69, 5.75, 6.42], [6.87, 5.72, 10.25], [1.07, 6.49, 8.13], [6.92, 5.6, 3.01], [4.02, 3.56, 3.93], [5.54, 2.89, 0.85]], "Mg": [[7.37, 3.23, 5.24], [4.52, 0.71, 5.79], [4.78, 8.42, 3.99], [7.17, 8.58, 8.78], [7.69, 8.41, 1.7], [3.29, 3.23, 7.11], [2.06, 9.1, 0.27], [9.48, 0.63, 8.36], [1.5, 1.85, 4.59], [2.13, 6.72, 2.74], [4.64, 10.7, 10.35], [5.03, 8.36, 0.94]], "O": [[2.78, 10.42, 9.63], [2.59, 7.73, 7.33], [7.81, 7.63, 10.56], [1.56, 5.59, 1.08], [10.17, 5.75, 10.51], [2.57, 5.64, 9.41], [0.94, 2.79, 10.59], [6.69, 1.36, 5.04], [6.01, 7.52, 2.6], [3.14, 1.5, 0.36], [0.08, 7.87, 1.08], [0.24, 9.45, 6.51], [0.83, 1.48, 6.46], [0.96, 8.27, 9.52], [2.27, 2.47, 2.93], [3.35, 2.26, 5.4], [2.6, 2.12, 8.55], [5.91, 1.41, 10.23], [8.02, 9.01, 6.8], [10.14, 2.56, 8.37], [0.44, 0.35, 9.19], [4.98, 6.57, 10.68], [0.25, 6.11, 3.14], [0.96, 10.52, 1.21], [3.09, 10.26, 6.57], [6.45, 9.9, 1.16], [8.96, 0.62, 6.37], [7.67, 1.58, 8.47], [4.99, 2.0, 7.57], [8.11, 4.29, 9.29], [9.26, 3.89, 6.35], [7.64, 9.87, 4.16], [8.69, 6.61, 2.09], [6.74, 6.58, 8.12], [0.39, 3.46, 4.92], [8.41, 4.06, 3.72], [3.04, 7.46, 1.06], [5.89, 10.38, 6.66], [9.24, 1.82, 0.27], [4.55, 10.42, 3.96], [10.27, 4.14, 1.57], [9.15, 9.85, 1.57], [4.81, 2.07, 2.63], [0.57, 6.45, 5.92], [6.72, 3.91, 7.06], [10.05, 1.12, 3.16], [3.04, 5.33, 3.73], [9.84, 7.0, 8.1], [8.64, 9.96, 9.42], [1.56, 0.09, 3.7], [10.64, 9.08, 3.79], [3.75, 4.29, 0.91], [5.89, 4.6, 4.55], [8.53, 6.39, 5.49], [4.96, 7.57, 5.75], [7.21, 1.64, 1.83], [3.77, 9.86, 1.13], [5.34, 9.15, 9.25], [6.81, 4.56, 1.2], [2.77, 8.01, 4.07], [5.53, 3.91, 9.67], [3.8, 5.01, 6.66], [1.24, 4.24, 7.49]], "W": [[6.32, 2.71, 8.49], [1.89, 1.32, 9.89], [3.32, 5.85, 0.12], [10.35, 6.22, 1.44], [7.54, 10.56, 5.83], [10.59, 10.38, 2.54], [0.08, 3.05, 6.8]]}}, "density": {"method": "The volume that VASP's r²SCAN+rVV10 gave after the learned potential's quench.", "known_error": "It was 4% from the measured density (root mean square) in 45 oxide glasses and dense films.", "g_per_cm3": 6.32}, "thermal_conductivity": {"method": "Calculated by the harmonic theory of Allen and Feldman, in r²SCAN+rVV10 without spin, by our plane-wave PAW DFT code. That relaxed the cell's atoms again at its volume, to 0.003 eV/Å, and found its force constants by perturbation theory, at 500 eV and Γ. They were interpolated to 4×4×4 wavevectors, with the long-ranged forces of the Born charges. A mode's diffusivity sums its couplings to the others by the heat flux, and we gave that sum's delta function a Gaussian's standard deviation of 1.1 meV, which is four spacings of the lower half of the modes. The modes have Bose–Einstein statistics, and the structure is frozen at every temperature. Anharmonicity, the long free paths of sound waves, any electrons' heat and a film's interfaces are left out.", "known_error": "It usually reads low, and it failed its check on films. For about 55 bulk oxide glasses at room temperature, it gave a median 0.8 of the measured value, and 0.65 to 1.1 for eight in ten. About a quarter of those were measured as diffusivities, which we multiplied by our own heat capacities. For 19 oxide and nitride films the median was 0.8 too, but that range was 0.5 to 1.6, and it predicted the changes between one laboratory's films no better than assuming none. In–Zn and In–Ga–Zn oxides read 0.45 to 0.75, and no oxide of Hf or Zr could be checked. Other temperatures are nearly unchecked, and the cold values can be much lower still, as Si₃N₄'s was at 100 K.", "at_300_k_w_per_m_k": 0.772, "along_x_y_and_z_at_300_k_w_per_m_k": [0.825, 0.738, 0.753], "by_temperature_w_per_m_k": {"100 K": 0.406, "150 K": 0.553, "200 K": 0.655, "250 K": 0.724, "300 K": 0.772, "400 K": 0.83, "500 K": 0.862, "600 K": 0.881}}, "dielectric_response": {"method": "Perturbation theory in r²SCAN+rVV10 by our DFT code, on a shifted 2×2×2 mesh, with the ions' part from the harmonic modes at Γ. One soft mode can dominate that part in a cell.", "known_error": "These weren't themselves checked against measurements. In 356 oxide cells both constants were a median 2% above those of a method in VASP, whose static constant erred by about 25% against measured oxides. That one was 1.6 to 1.8 times too high for five of nine films with much La or Zr, and only 0.4 to 0.6 of the four highest measured constants, those of Nb₂O₅, SrTa₂O₆, LaLuO₃ and a bismuth borate.", "electronic_dielectric_constant": 4.05, "static_dielectric_constant": 14.7, "mean_born_charges_e": {"In": 3.3, "Mg": 2.22, "O": -2.06, "W": 5.34}}, "notes_on_the_results": {"remarks": ["One melt gave no relaxation. The relaxation stalled."]}, "run_times": ["r²SCAN+rVV10 relaxation, perturbation theory with a field and Allen–Feldman sums in our DFT code (102 atoms): 598 s on 16 vCPUs (AMD EPYC)."]}